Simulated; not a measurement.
{"formula": "Tl2BaNbCl8", "space_group": "P2/m", "property": "orbital make-up of the electronic states", "method": {"name": "r²SCAN+rVV10, with Löwdin's projections of the states", "program": "our DFT code", "known_error": "In our tests on 61 crystals, our DFT code and VASP agreed within 0.05 eV on a centre and 1 point on a share nine times in ten, but another choice of orbitals often changes a share by 10 to 60% of itself, and typically moves a centre by 0.1 eV, or by 0.3 for an early metal's d and 0.7 for a metal's p."}, "notes": ["Our DFT code projects the states on free atoms' orbitals, made orthogonal by Löwdin's method, and our own script averages over energy, so counts and shares are approximate.", "A shell's centre is the mean energy of the middle 80% of its filled states, over all its element's atoms, and its marks are the means around their 10% and 90% points. Its count includes its share of the bonds, so a formally empty shell has one too.", "Energies are from the valence-band top, and states are counted down to −17 eV. A shell may have gaps between its marks, so its centre is a mean and needn't be a level. Weight in a distant band can pull a mark far out, and the centre too.", "The shares of the highest filled and the lowest empty state are means over any states that are degenerate with them. Those within 0.3 eV can differ, since a flatter band nearby can outweigh that state.", "The rest of the states lies in shells that aren't named, such as most elements' outer s, or in no orbital, as between the atoms. Most metals' empty p shells aren't projected on, so their neighbours' counts and shares take in part of that weight.", "The empty d shell of Ba is projected on for the shares, and not for the counts.", "The d shell of Ba is wide enough to take in part of the neighbours' states, so its weight in the filled states can be too high.", "These states are calculated without spin–orbit coupling, which would split Ba 5p and Tl 6p.", "The remaining notes are on the crystal's structure and ground state.", "Without a U, the gap in r²SCAN+rVV10 of a compound with moments on an open d shell can be several times too narrow.", "r²SCAN+rVV10 can choose the wrong magnetic order, or give one to a crystal that really has none."], "caution": "The crystal's structure or ground state is in some doubt; see the notes after the results.", "structure": {"cell": {"a": 5.682, "b": 8.956, "c": 7.451, "beta": 106.22}, "sites": [["Tl", "2i", 0, 0.2552, 0], ["Ba", "1g", 0.5, 0, 0.5], ["Nb", "1h", 0.5, 0.5, 0.5], ["Cl", "2m", -0.0335, 0, 0.2537], ["Cl", "2n", 0.0891, 0.5, 0.3205], ["Cl", "4o", 0.4344, 0.3, 0.7109]], "relaxed_in": "r²SCAN+rVV10", "starting_structure": "a calculated one from the Alexandria database"}, "values": {"filled_shells": {"Tl 6s": {"electrons_per_atom": 1.9, "centre_eV": -4.3, "lower_mark_eV": -6.0, "upper_mark_eV": -1.6}, "Tl 6p": {"electrons_per_atom": 0.8, "centre_eV": null, "lower_mark_eV": null, "upper_mark_eV": -2.3}, "Ba 5p": {"electrons_per_atom": 6.0, "centre_eV": -12.78, "lower_mark_eV": -13.1, "upper_mark_eV": -12.6}, "Nb 4d": {"electrons_per_atom": 3.5, "centre_eV": null, "lower_mark_eV": null, "upper_mark_eV": 0.0}, "Cl 3p": {"electrons_per_atom": 5.5, "centre_eV": -3.44, "lower_mark_eV": -5.2, "upper_mark_eV": -2.2}}, "shares_within_0.3_eV_of_the_valence_band_top_percent": {"Nb 4d": 71, "Cl 3p": 23, "Tl 6p": 1, "Ba 5d": 1, "the rest": 3}, "shares_within_0.3_eV_of_the_conduction_band_bottom_percent": {"Nb 4d": 70, "Cl 3p": 22, "Tl 6p": 4, "Tl 6s": 1, "the rest": 3}, "shares_of_the_highest_filled_state_percent": {"Nb 4d": 71, "Cl 3p": 24, "Ba 5d": 1, "the rest": 3}, "shares_of_the_lowest_empty_state_percent": {"Nb 4d": 74, "Cl 3p": 16, "Tl 6p": 8, "the rest": 2}}, "ground_state": {"method": "r²SCAN+rVV10", "program": "our DFT code", "energy_above_hull_meV_per_atom": 101, "magnetic_order": "antiferromagnetic"}, "notes_on_the_results": {"notes": ["Part of Tl 6p lies far down, among the s bands, which pull its lower mark down to −15.8 eV, and can pull its centre too, which comes out at −6.26 eV, so neither is given as a value.", "Part of Nb 4d lies far down, among the s bands, which pull its lower mark down to −11.1 eV, and can pull its centre too, which comes out at −4.05 eV, so neither is given as a value.", "The highest energy at which Ba 5p holds most of the states is −12.58 eV, and the next band begins 1.65 eV above that.", "The remaining notes are on the crystal's structure and ground state.", "The crystal's relaxation moved far from the starting structure."]}, "run_times": {"this_property": ["Our DFT code, r²SCAN+rVV10 single point with density of states, 2 runs (24 atoms, 4×4×4 k-mesh, 8×8×8 k-mesh for the density of states, spin-polarised): 4.2 to 4.8 min each on 16 vCPUs (Intel Xeon).", "Of these, the runs added for the analysis of the shells (methods run: r²SCAN+rVV10) used 67 vCPU-minutes.", "Of these, the runs added for the analysis of the band edges (methods run: r²SCAN+rVV10) used 77 vCPU-minutes.", "A calculation may also rest on runs that weren't added for it."]}}